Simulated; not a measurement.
{"formula": "P4O7", "space_group": "P2_1/c", "property": "spin–orbit splittings at the band edges", "method": {"name": "r²SCAN with spin–orbit coupling", "program": "dft", "known_error": "In our tests on 11 semiconductors with no atom heavier than tellurium, r²SCAN's split-off energies were typically 5% under the measured ones (in Carrier and Wei, arXiv:cond-mat/0403409), while its gaps are usually too narrow, and its spin splittings have had only one test against measurement (Sakano et al., arXiv:1205.3005)."}, "notes": ["The bands, and so the gap, were made self-consistent with spin–orbit coupling, with no atom moved.", "The crystal has an inversion, which with time reversal keeps every level twofold, so no band's spins are split.", "Coordinates of k are in the reciprocal axes of the conventional cell.", "The remaining notes are on the crystal's structure and ground state.", "In a crystal of molecules, the gap in r²SCAN+rVV10 was typically 35 to 45% narrower than by G₀W₀ in our tests."], "values": {"r²SCAN_gap_without_the_coupling_eV": 4.18, "r²SCAN_gap_with_the_coupling_eV": 4.18, "valence_top_at": "Γ", "conduction_bottom_at": "zone-boundary point k = (0.5, 0, 0)", "valence_spin_splitting_meV": 0, "valence_spin_splitting_coefficient_α_eV_Å": 0, "conduction_spin_splitting_meV": 0, "conduction_spin_splitting_coefficient_α_eV_Å": 0}, "structure": {"cell": {"a": 6.62, "b": 9.667, "c": 10.916, "beta": 119.33}, "sites": [["P", "4e", 0.0183, 0.2099, 0.0178], ["P", "4e", 0.2121, 0.6052, 0.8827], ["P", "4e", 0.3551, 0.6026, 0.1783], ["P", "4e", 0.4663, 0.6601, 0.5521], ["O", "4e", 0.0141, 0.1818, 0.6383], ["O", "4e", 0.107, 0.6848, 0.1188], ["O", "4e", 0.1797, 0.5193, 0.7652], ["O", "4e", 0.2022, 0.6125, 0.5088], ["O", "4e", 0.3008, 0.5249, 0.0273], ["O", "4e", 0.3975, 0.7253, 0.9209], ["O", "4e", 0.4816, 0.2298, 0.3216]], "relaxed_in": "r²SCAN+rVV10", "starting_structure": "a measured one from the Crystallography Open Database"}, "ground_state": {"method": "r²SCAN+rVV10", "program": "dft", "energy_above_hull_meV_per_atom": 120, "magnetic_order": "none"}, "notes_on_the_results": {"notes": ["Without the coupling, neither edge is a threefold level that lies clear of the other bands, so no split-off energy is given.", "The remaining notes are on the crystal's structure and ground state.", "Its volume ends 8% smaller than in the measured structure from which it began. The calculation leaves out thermal and zero-point expansion."]}, "run_times": {"this_property": ["r²SCAN single point (44 atoms, 20 k-points): 28 s on 4 vCPUs (Intel Xeon 6975P-C).", "r²SCAN single point (44 atoms, 72 k-points): 3 s on one H100 GPU.", "r²SCAN single point with band energies, 2 runs (44 atoms, 20 k-points): 11 s (bands at 30 k-points) and 23 s (bands at 69 k-points) on 16 vCPUs (AMD EPYC).", "r²SCAN+SOC single point with band energies (44 atoms, 20 k-points, with a search for the band edges over many further k-points): 57 s on 16 vCPUs (Intel Xeon).", "Together these used 26 vCPU-minutes and 3 s of an H100."]}}